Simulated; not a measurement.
{"formula": "CaMg2Cu4", "space_group": "I4/mmm", "property": "optical response and colour of a metal", "method": {"name": "r²SCAN", "program": "dft", "known_error": "In our tests on 21 metals, its reflectance near 633 nm missed the measured one by 4 percentage points in the median, but by 19 to 28 in copper, TiN and AuAl₂, and in an earlier test by 38 in VN."}, "notes": ["The spectrum is that of independent particles, without local fields or spin–orbit coupling. The free electrons' damping isn't calculated, but taken as 0.1 eV. The transitions between bands are smeared by 0.1 eV, and their lifetimes, which would smooth peaks and dips, are left out.", "A reflectance is a flat surface's at normal incidence, and the colour is that of its mirror reflection in daylight. They and ε are means over polarisations. The film is free-standing and has that mean ε, and the sunlight is AM1.5G. The sphere is far smaller than the wavelength, and a value for a range is a mean over photon energy.", "r²SCAN puts the filled d bands of Cu too high, so any transitions from them begin too low, in a true metal by some tenths of an eV.", "The lowest plasmon is taken as the first energy at which ε₁ rises through zero with an ε₂ under 2, or under 5 if that zero is sharp. The strongest peak of energy loss can lie far higher. Over 8 eV ε₁ often grazes zero, so the plasmon can be many eV wide, and another zero could have counted. Its energy hasn't been tested against measurement."], "caution": "The crystal's structure or ground state is in some doubt; see the notes after the results.", "structure": {"cell": {"a": 6.599, "c": 5.407}, "sites": [["Ca", "2a", 0, 0, 0], ["Mg", "4d", 0, 0.5, 0.25], ["Cu", "8h", 0.3159, 0.3159, 0]], "relaxed_in": "r²SCAN", "starting_structure": "a calculated one from the Alexandria database"}, "values": {"unscreened_plasma_energy_of_free_electrons_eV": 5.86, "least_unscreened_plasma_energy_over_polarisations_eV": 5.57, "polarisation_of_plasmon_and_onset": "none, as they are those of the mean ε", "lowest_plasmon_eV": 11.58, "interband_onset_eV": null, "reflectance_percent": {"450 nm": 61, "550 nm": 76, "633 nm": 81, "650 nm": 82}, "permittivity_at_633_nm": {"ε1": -18, "ε2": 9.9}, "interband_ε2": {"0.5 eV": 53, "0.75 eV": 51, "1 eV": 53, "1.25 eV": 39, "1.5 eV": 25, "2 eV": 9.1, "3 eV": 7.2, "5 eV": 3.5}, "plasmonic_quality_−ε1/ε2_at_633_nm": 1.8, "colour_CIELAB": {"L*": 90, "a*": 0, "b*": 11, "C*": 11}, "sunlight_absorbed_by_an_opaque_piece_percent": 24, "daylight_through_a_10_nm_film_percent": 37, "width_of_hyperbolic_range_eV": 0.0, "absorption_of_a_small_sphere_in_water_um2_per_um3": {"400 to 700 nm": 23, "700 to 1350 nm": 2.5}, "mean_interband_ε2_from_800_to_2500_nm": 44}, "ground_state": {"method": "r²SCAN", "program": "dft", "energy_above_hull_meV_per_atom": 71, "magnetic_order": "none"}, "notes_on_the_results": {"notes": ["The free electrons' plasma energy is 5.86 eV (6.0 across c and 5.6 along c). With the transitions between bands, the lowest plasmon lies at 11.58 eV, where the mean ε₁ rises through zero and ε₂, with the free electrons' part, is 0.79.", "The mean ε₂ of the transitions between bands is already over 1 at 0.3 eV, the lowest energy that is looked at, so no onset is given. A clear window, in which it stays under 1 just above the plasmon, is looked for only where the plasmon lies under 5 eV.", "The absorption of a small sphere of it in water has no strong, clear peak between 0.5 and 5 eV, but rises to 136 μm² per μm³ by 5 eV. The sphere's plasmon needs ε₁ near −3.5 and a small ε₂.", "The remaining notes are on the crystal's structure and ground state.", "Another structure of this formula, one from Alexandria in space group I4/mcm, lies 20 meV per atom below the crystal."]}, "run_times": {"this_property": ["r²SCAN single point with independent-particle optics (7 atoms, 8×8×8 k-mesh, 95 bands, k·p interpolation between the k-points): 1.8 min on 4 vCPUs (AMD EPYC)."]}}